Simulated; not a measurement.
{"formula": "Ni3S2", "space_group": "R32", "property": "sound speeds, the Debye temperature, and rough estimates of the thermal conductivity", "method": {"name": "Christoffel's equation for sound, starting from the crystal as relaxed in vdW-DF2", "program": "VASP 6.6.1", "run_in": "vdW-DF2", "by_quantity": ["Debye temperature, longitudinal speed of sound, transverse speed of sound: vdW-DF2, from the elastic constants"], "in_general": "The elastic constants, from strained cells in the ground state's own method, give the speeds and the Debye temperature. Cahill's model gives the conductivity of a glass, and Slack's formula a rough one for the crystal, with no scattering calculated and the anharmonicity guessed from Poisson's ratio. In our test on 51 measured crystals, with r²SCAN's elastic constants, Slack's was typically off by a factor of 2.6, either way. The ground state's own program gives the stresses. Our own scripts fit the elastic constants to them, and apply the published formulas."}, "values": {"longitudinal_sound_speed_of_a_polycrystal_in_km/s": 5.24, "shear_sound_speed_of_a_polycrystal_in_km/s": 2.75, "Debye_mean_of_the_sound_speeds_in_km/s": 3.07, "highest_sound_speed_in_any_direction_in_km/s": 5.45, "lowest_sound_speed_in_any_direction_in_km/s": 2.53, "acoustic_impedance_of_a_polycrystal_in_MRayl": 27.9, "Debye_temperature_from_the_elastic_constants_in_K": 370, "least_lattice_thermal_conductivity_at_300_K_by_Cahill's_model_in_W/(m_K)": 0.88, "lattice_thermal_conductivity_at_300_K_by_Slack's_formula_in_W/(m_K)": null}, "structure": {"cell": {"a": 5.936, "c": 7.366}, "sites": [["Ni", "9d", 0.7443, 0, 0], ["S", "6c", 0, 0, 0.2446]], "relaxed_in": "vdW-DF2", "starting_structure": "a measured one from the Crystallography Open Database"}, "notes_on_the_results": {"notes": ["Sound, from the elastic constants by VASP's vdW-DF2: in a polycrystal 5.24 km/s lengthwise and 2.75 in shear, from a bulk modulus of 92.4 GPa, a shear modulus of 40.2 GPa and a density of 5.32 g/cm³. Its acoustic impedance is 27.9 MRayl.", "The three waves' speeds in km/s are 5.38, 2.78 and 2.53 along a; 5.45, 2.53 and 2.53 along c. Over all directions they range from 2.53 to 5.45.", "Debye temperature: 370 K, from a mean speed of 3.07 km/s, which is over the single crystal's directions and weights the slowest waves most.", "Cahill's model gives 0.88 W/(m K) at 300 K for the conductivity that its lattice would have as a glass, which is roughly the least that it could have.", "In vdW-DF2 it is a metal, whose electrons carry and scatter heat, so Slack's estimate is left out."]}, "run_times": {"this_calculation": ["The learned potential PET-OMat, finite-difference Hessian to precondition DFT's relaxation, 4 runs (5 atoms): 8 to 12 s each on 4 vCPUs (AMD EPYC), summing to 39 s.", "VASP, vdW-DF2 relaxation in a fixed cell for the elastic constants, 4 runs (5 atoms, 16×16×16 k-mesh): from 17 min (3 steps) to 32 min (4 steps) on 16 vCPUs, summing to 97 min.", "Together these used 26 vCPU-hours."]}}